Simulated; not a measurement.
{"formula": "Hf2NiRu", "space_group": "P4/mmm", "property": "plasma frequency and Fermi velocity", "method": {"name": "r²SCAN", "program": "The DFT code and BoltzTraP2 26.3.1", "known_error": "In our tests on 28 metals, its plasma frequencies missed the measured ones by 13% in the median and were mostly too high, most of all in the magnets Fe and FeSn, at 1.7 and 2.6 times the measured."}, "notes": ["BoltzTraP2 interpolated the bands from 2326 irreducible k-points. The sums over the Fermi surface are at 300 K, without spin–orbit coupling. The plasma frequency is Drude's, unscreened. All electrons are taken to have one mean free path λ, which isn't calculated. Correlations that make electrons heavier are left out.", "These are the figures of the magnetic order that is given, and can change much with that order."], "caution": "The crystal's structure or ground state is in some doubt; see the notes after the results.", "values": {"plasma_frequency_eV": 3.44, "rms_fermi_velocity_1e5_m_per_s": 3.54, "resistivity_times_mean_free_path_1e-16_ohm_m2": 16.8, "lowest_plasma_frequency_eV": 3.1, "highest_plasma_frequency_eV": 4.04, "resistivity_times_mean_free_path_along_best_axis_1e-16_ohm_m2": 12.5, "resistivity_times_mean_free_path_along_worst_axis_1e-16_ohm_m2": 20.3}, "structure": {"cell": {"a": 3.208, "c": 6.376}, "sites": [["Hf", "2g", 0, 0, 0.2453], ["Ni", "1c", 0.5, 0.5, 0], ["Ru", "1d", 0.5, 0.5, 0.5]], "relaxed_in": "r²SCAN", "starting_structure": "a calculated one from the Alexandria database"}, "ground_state": {"method": "r²SCAN", "program": "dft", "energy_above_hull_meV_per_atom": 84, "magnetic_order": "antiferromagnetic", "kind_of_order_is_decided_in_this_method": false}, "notes_on_the_results": {"notes": ["The plasma frequency is 3.10 eV in the ab plane and 4.04 along c, with a root mean square of 3.44. On their own k-mesh, these sums have 0.59 states per eV and atom at the Fermi level.", "The resistivity times λ is 20.3 × 10⁻¹⁶ Ω m² in the ab plane and 12.5 along c, with a harmonic mean of 16.8.", "The remaining notes are on the crystal's structure and ground state.", "The magnetic order is undecided, since the lowest states are too close to rank with confidence. Only some starts reach its moments, and DFT often gives such a metal moments that the real one lacks, so this one's may not be real."]}, "run_times": {"this_property": ["r²SCAN single point with band energies, 13 runs (8 atoms, 1,728 k-points, spin-polarised): from 40 s (bands at 65 k-points) to 75 s (bands at 320 k-points) on 16 vCPUs, summing to 12 min.", "BoltzTraP2, band interpolation and Boltzmann transport, 5 runs (8 atoms, 10 bands): from 5 s (65 irreducible k-points) to 50 s (2,326 irreducible k-points) on 4 vCPUs (AMD EPYC), summing to 78 s.", "Together these used 3.4 vCPU-hours."]}}